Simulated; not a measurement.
{"formula": "NbNiSe5", "space_group": "Cmcm", "property": "electric field gradients and quadrupole couplings", "method": {"name": "r²SCAN+rVV10", "program": "our DFT code", "known_error": "In our tests on 74 crystals, 83 quadrupole couplings of various elements lay typically 10% from the measured ones, and within 25% four times in five, though small ones can be far off."}, "notes": ["The gradients are for atoms at rest. Vzz is the tensor's principal value of largest size. A coupling is the size of eQVzz/h, for the isotope's tabulated quadrupole moment Q (Stone, IAEA, INDC(NDS)-0833, 2021). A site's number counts its element's sites in the structure's order.", "The gradient at Ni is less sure than the known error says. In our repeats of gradients over 0.3 × 10²¹ V/m² that passed our other checks, our DFT code's and VASP's sizes differed by over a quarter at 17 of 48 sites of Ni and 12 of 44 of Ir, against 4% of all others."], "caution": "Some of these results are doubtful; see the notes after them.", "structure": {"cell": {"a": 3.441, "b": 12.601, "c": 13.771}, "sites": [["Ni", "4a", 0, 0, 0], ["Nb", "4c", 0, 0.4955, 0.25], ["Se", "4c", 0, 0.8392, 0.25], ["Se", "8f", 0, 0.104, 0.1435], ["Se", "8f", 0, 0.3967, 0.0742]], "relaxed_in": "r²SCAN+rVV10", "starting_structure": "a guess, made by putting other elements into another crystal's structure, and relaxing or resizing it with learned potentials"}, "values": {"sites": {"Ni": {"Vzz_1e21_V_per_m2": -0.78, "asymmetry": 0.89, "isotope": "61Ni", "quadrupole_coupling_size_MHz": 3.04, "highest_NQR_line_MHz": 1.7}, "Nb": {"Vzz_1e21_V_per_m2": -2.55, "asymmetry": 0.32, "Vzz_axis": "along c", "isotope": "93Nb", "quadrupole_coupling_size_MHz": 19.7, "highest_NQR_line_MHz": 3.26}, "Se1": {"Vzz_1e21_V_per_m2": -14.0, "asymmetry": 0.48}, "Se2": {"Vzz_1e21_V_per_m2": 13.5, "asymmetry": 0.03}, "Se3": {"Vzz_1e21_V_per_m2": -18.1, "asymmetry": 0.3}}}, "ground_state": {"method": "r²SCAN+rVV10", "program": "our DFT code", "energy_above_hull_meV_per_atom": 12, "magnetic_order": "none"}, "notes_on_the_results": {"notes": ["By Löwdin's projections, Nb's d orbitals hold 4.02 electrons, and dxy + dx²−y² − (dxz + dyz)/2 − dz² is −0.13, with z along the axis of Vzz. These counts move charge from anions to cations, so they compare only between sites with like neighbours, and to about 0.03 electron. A positive imbalance makes Vzz more positive, but uneven p orbitals, which aren't counted, often outweigh it.", "At Ni, Se1, Se2 and Se3, a coarser mesh of k-points may change the gradient by up to a quarter, or by 0.04 × 10²¹ V/m² where it is small.", "Where the asymmetry is near 1, Vzz's sign and axis say little."]}, "run_times": {"this_property": ["Our DFT code, r²SCAN+rVV10 single point with electric field gradients, 2 runs (14 atoms): 22 s (324 k-points) and 32 s (720 k-points) on 16 vCPUs (AMD EPYC).", "Our DFT code, r²SCAN+rVV10 single point (14 atoms, 324 k-points): 31 s on 16 vCPUs (AMD EPYC).", "Together these used 23 vCPU-minutes."]}}